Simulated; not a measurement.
{"formula": "Ba2Pd3As5", "space_group": "Ibam", "property": "orbital make-up of the electronic states", "method": {"name": "r²SCAN, with Löwdin's projections of the states", "program": "our DFT code", "known_error": "In our tests on 61 crystals, our DFT code and VASP agreed within 0.05 eV on a centre and 1 point on a share nine times in ten, but another choice of orbitals often changes a share by 10 to 60% of itself, and typically moves a centre by 0.1 eV, or by 0.3 for an early metal's d and 0.7 for a metal's p."}, "notes": ["Our DFT code projects the states on free atoms' orbitals, made orthogonal by Löwdin's method, and our own script averages over energy, so counts and shares are approximate.", "A shell's centre is the mean energy of the middle 80% of its filled states, over all its element's atoms, and its marks are the means around their 10% and 90% points. Its count includes its share of the bonds, so a formally empty shell has one too.", "Energies are from the Fermi level, and states are counted down to −12 eV, or −17 for Ba 5p, As 4s and As 4p. A shell may have gaps between its marks, so its centre is a mean and needn't be a level. Weight in a distant band can pull a mark far out, and the centre too.", "Densities of states are of both spins, and are converged to about 5%, except beside narrow peaks and in dips. Those at the Fermi level are averaged over about 0.1 eV, so beside a steep edge they take in its tail.", "The rest of the states lies in shells that aren't named, such as most elements' outer s, or in no orbital, as between the atoms. Most metals' empty p shells aren't projected on, so their neighbours' counts and shares take in part of that weight.", "The empty d shell of Ba is projected on for the shares, and not for the counts.", "The d shell of Ba is wide enough to take in part of the neighbours' states, so its weight at the Fermi level can be too high.", "These states are calculated without spin–orbit coupling, which would split Ba 5p."], "values": {"filled_shells": {"Ba 5p": {"electrons_per_atom": 6.0, "centre_eV": -13.44, "lower_mark_eV": -14.0, "upper_mark_eV": -11.8}, "Pd 4d": {"electrons_per_atom": 9.3, "centre_eV": -3.19, "lower_mark_eV": -4.8, "upper_mark_eV": -1.5}, "As 4s": {"electrons_per_atom": 1.8, "centre_eV": -11.02, "lower_mark_eV": -13.6, "upper_mark_eV": -5.2}, "As 4p": {"electrons_per_atom": 3.7, "centre_eV": -3.47, "lower_mark_eV": -6.9, "upper_mark_eV": -0.7}}, "states_at_the_fermi_level_per_eV_per_atom": 0.46, "mean_states_per_eV_per_atom_in_ranges_from_the_fermi_level": {"−1.5 to 0 eV": 0.5, "−0.3 to 0 eV": 0.47, "0 to 0.3 eV": 0.4, "0 to 1.5 eV": 0.36}, "shares_at_the_fermi_level_percent": {"As 4p": 53, "Pd 4d": 25, "Ba 5d": 9, "As 4s": 7, "the rest": 5}, "states_at_the_fermi_level_per_eV_per_atom_of_its_element": {"Ba 5d": 0.22, "Pd 4d": 0.38, "As 4s": 0.062, "As 4p": 0.49}}, "structure": {"cell": {"a": 10.437, "b": 12.454, "c": 6.689}, "sites": [["Ba", "8j", 0.2362, 0.3738, 0], ["Pd", "4a", 0, 0, 0.25], ["Pd", "8j", 0.0995, 0.6372, 0], ["As", "4b", 0.5, 0, 0.25], ["As", "8g", 0, 0.2251, 0.25], ["As", "8j", 0.1445, 0.111, 0]], "relaxed_in": "r²SCAN", "starting_structure": "a calculated one from the Alexandria database"}, "ground_state": {"method": "r²SCAN", "program": "our DFT code", "energy_above_hull_meV_per_atom": 89, "magnetic_order": "none"}, "notes_on_the_results": {"notes": ["Within 1.5 eV of the Fermi level the density of states, per eV and atom and averaged over about 0.1 eV, is highest (0.74) at the lower end of that range. Within 1.5 eV of the Fermi level it is lowest (0.22) at +0.65 eV."]}, "run_times": {"this_property": ["Our DFT code, r²SCAN single point with density of states, 2 runs (20 atoms, 7×7×7 k-mesh, 12×12×12 k-mesh for the density of states): 5.3 to 6.3 min each on 16 vCPUs (Intel Xeon).", "Of these, the runs added for the analysis of the shells (methods run: r²SCAN) used 1.7 vCPU-hours.", "Of these, the runs added for the analysis of the Fermi level (methods run: r²SCAN) used 85 vCPU-minutes.", "A calculation may also rest on runs that weren't added for it."]}}